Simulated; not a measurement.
{"formula": "La3NiWO6S3", "space_group": "P6_3/m", "property": "Bader charges", "method": {"name": "r²SCAN, with Bader's analysis of the density", "program": "our DFT code", "known_error": "In our tests on over 100 crystals, our DFT code's and VASP's mean charges of an element differed by 0.01 e in the median, and by about 0.3 e at most, in perchlorates, where our DFT code's match a calculation with all the electrons."}, "notes": ["A Bader charge is not an oxidation state: in a salt it's usually smaller, and in an alloy it also counts how the atoms share the space.", "Our own script averages the atoms' charges, and gives any maximum of the density on a bond between two like atoms of a non-metal or metalloid to those atoms.", "Electrons between the atoms, as in an electride, count as an atom's unless the density has a maximum there.", "The values leave out spin–orbit coupling.", "The remaining notes are on the crystal's structure and ground state.", "Without a U, r²SCAN can turn an insulating oxide or halide with moments into a metal.", "r²SCAN can give a metal moments that are too large, or that the real one lacks, and can choose the wrong order."], "caution": "The crystal's structure or ground state is in some doubt; see the notes after the results.", "structure": {"cell": {"a": 9.415, "c": 5.526}, "sites": [["La", "6h", 0.4056, 0.0896, 0.25], ["Ni", "2b", 0, 0, 0], ["W", "2c", "1/3", "2/3", 0.25], ["O", "12i", 0.1627, 0.5273, 0.0257], ["S", "6h", 0.0451, 0.8265, 0.25]], "relaxed_in": "r²SCAN", "starting_structure": "a calculated one from the Alexandria database"}, "values": {"mean_charges_e": {"La": 2.14, "Ni": 0.8, "W": 3.05, "O": -1.24, "S": -0.94}, "mean_basin_volumes_Å3": {"La": 18.0, "Ni": 9.1, "W": 9.2, "O": 12.4, "S": 21.8}}, "ground_state": {"method": "r²SCAN", "program": "our DFT code", "energy_above_hull_meV_per_atom": 0, "magnetic_order": "ferromagnetic", "kind_of_order_is_decided_in_this_method": false}, "notes_on_the_results": {"notes": ["The remaining notes are on the crystal's structure and ground state.", "The magnetic order is undecided, since the lowest states are too close to rank with confidence."]}, "run_times": {"this_property": ["Our DFT code, r²SCAN single point with Bader charges (28 atoms, 324 k-points, spin-polarised): 1.7 min on 16 vCPUs (AMD EPYC)."]}}